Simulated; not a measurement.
{"formula": "C30H36N2O2", "space_group": "P-1", "property": "Bader charges", "method": {"name": "r²SCAN+rVV10, with Bader's analysis of the density", "program": "our DFT code", "known_error": "In our tests on over 100 crystals, our DFT code's and VASP's mean charges of an element differed by 0.01 e in the median, and by about 0.3 e at most, in perchlorates, where our DFT code's match a calculation with all the electrons."}, "notes": ["Sites are numbered by element in the order of the structure's list, and are given only where an element's atoms differ by 0.05 e or more.", "A Bader charge is not an oxidation state: in a salt it's usually smaller, and in an alloy it also counts how the atoms share the space.", "Our own script averages the atoms' charges, and gives any maximum of the density on a bond between two like atoms of a non-metal or metalloid to those atoms.", "The remaining notes are on the crystal's structure and ground state.", "In a crystal of molecules, the gap in r²SCAN+rVV10 was typically 35 to 45% narrower than by G₀W₀ in our tests."], "values": {"mean_charges_e": {"C": 0.12, "H": 0.05, "O": -1.25, "N": -1.33}, "charges_of_unlike_sites_e": {"C1": -0.04, "C2": -0.03, "C3": -0.02, "C4": 1.5, "C5": 0.36, "C6": -0.03, "C7": -0.02, "C8": -0.01, "C9": 0.03, "C10": 0.04, "C11": -0.01, "C12": -0.02, "C13": -0.04, "C14": 0.03, "C15": 0.02, "H1": 0.0, "H2": 0.02, "H3": 0.01, "H4": 0.04, "H5": 0.0, "H6": 0.08, "H7": -0.02, "H8": 0.48, "H9": 0.06, "H10": 0.08, "H11": -0.01, "H12": 0.0, "H13": -0.01, "H14": 0.01, "H15": -0.02, "H16": 0.0, "H17": 0.06, "H18": 0.05}, "mean_basin_volumes_Å3": {"C": 9.3, "H": 6.3, "O": 17.5, "N": 13.3}}, "structure": {"cell": {"a": 5.247, "b": 6.583, "c": 16.885, "alpha": 87.02, "beta": 82.76, "gamma": 89.08}, "sites": [["C", "2i", 0.025, 0.0914, 0.2619], ["C", "2i", 0.0315, 0.8209, 0.0462], ["C", "2i", 0.0496, 0.2755, 0.2179], ["C", "2i", 0.0816, 0.6343, 0.096], ["C", "2i", 0.1307, 0.6694, 0.8336], ["C", "2i", 0.1725, 0.159, 0.9995], ["C", "2i", 0.1728, 0.0439, 0.7442], ["C", "2i", 0.2029, 0.9811, 0.0448], ["C", "2i", 0.1867, 0.2443, 0.6967], ["C", "2i", 0.2741, 0.4081, 0.4132], ["C", "2i", 0.2714, 0.2062, 0.4613], ["C", "2i", 0.3316, 0.8013, 0.8399], ["C", "2i", 0.3506, 0.986, 0.7963], ["C", "2i", 0.4557, 0.3305, 0.6742], ["C", "2i", 0.4572, 0.5308, 0.6245], ["H", "2i", 0.0774, 0.1653, 0.4881], ["H", "2i", 0.0667, 0.3568, 0.7302], ["H", "2i", 0.098, 0.2268, 0.6421], ["H", "2i", 0.1645, 0.0522, 0.3026], ["H", "2i", 0.1477, 0.4001, 0.3666], ["H", "2i", 0.2065, 0.3754, 0.2236], ["H", "2i", 0.1931, 0.5284, 0.4517], ["H", "2i", 0.2997, 0.435, 0.8938], ["H", "2i", 0.3067, 0.282, 1.0011], ["H", "2i", 0.3599, 0.9638, 0.0804], ["H", "2i", 0.3463, 0.0834, 0.4234], ["H", "2i", 0.3925, 0.2111, 0.5094], ["H", "2i", 0.3339, 0.5186, 0.5771], ["H", "2i", 0.372, 0.6516, 0.662], ["H", "2i", 0.424, 0.7818, 0.3595], ["H", "2i", 0.4534, 0.6465, 0.272], ["H", "2i", 0.4733, 0.7565, 0.879], ["H", "2i", 0.5074, 0.0863, 0.8031], ["O", "2i", 0.3002, 0.5929, 0.1125], ["N", "2i", 0.1261, 0.4832, 0.8789]], "relaxed_in": "r²SCAN+rVV10", "starting_structure": "a measured one from the Crystallography Open Database"}, "ground_state": {"method": "r²SCAN+rVV10", "program": "our DFT code", "energy_above_hull_meV_per_atom": 109, "magnetic_order": "none"}, "run_times": {"this_property": ["Our DFT code, r²SCAN+rVV10 single point with Bader charges (70 atoms, 70 k-points): 38 s on 16 vCPUs (AMD EPYC)."]}}